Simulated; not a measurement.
{"step": "SiH2F2* → SiH2F* + F*", "face": "CoSi₂(111)", "about": "Part of a network of reactions for the thermal atomic layer deposition of CoSi2 on itself. The slab was cut from the crystal at rev-vdW-DF2's lattice (a = 5.349 Å), and is 10.7 Å thick, with its lowest 50% of atoms held and Si outermost. In rev-vdW-DF2 it had the lowest surface energy of 18 endings of 9 low-index faces that aren't polar, each in its smallest cell, at chemical potentials midway between those of the film's equilibria with its two neighbouring solids. In rev-vdW-DF2's tests of this slab with Cl, CO and an adatom, a finer k-mesh than the energies' moved an energy of adsorption by up to 0.02 eV (1.6%), a wider cell (where the site was the same) by 0.01 eV (1.2%), and more held layers by 0.09 eV (7.5%), where the percentages are of those energies' mean size.", "method": "Plane-wave PAW DFT in our DFT code. rev-vdW-DF2 made the structures and vibrations, from starts that learned potentials proposed, and r²SCAN+rVV10, optB88-vdW and RPBE are single points on those structures. optB88-vdW is close kin to rev-vdW-DF2, so their agreement shows little, and RPBE has no dispersion, so it binds large fragments too weakly. A star marks what is adsorbed. Each fragment is alone in its cell on a clean face, where a film that grows is crowded and rough. Energies are electronic, with no zero-point energy unless they say so. The slab is Co36Si72, with its lowest 54 atoms held, in a cell of 1.12 nm² by 30 Å, with a dipole correction. Its k-mesh is 2×2 shifted for structures and 3×3 shifted for energies, which are extrapolated from a Gaussian smearing of 0.2 eV. Each energy had a search for lower electronic states. rev-vdW-DF2's also tested for a magnet, and the other methods have spin only where it found one. Wavenumbers are with the slab held still, so by the reduced mass the stretch of a bond to one of its atoms is too low, by up to about half where that atom is much the lighter. Reactants and products are each at their lowest found, and apart, from runs that aren't among those timed here. For a metal complex that any cycle doses, a whole silane, H2, O2, O3 and N2O, that is only among the forms in which it lands from the gas. Free molecules and solids were relaxed in rev-vdW-DF2 too, in cells and meshes of their own, and each method has one cutoff for them and the slab. Atoms count as bonded within 1.22 times the sum of their covalent radii plus 0.1 Å, and hollows of different stacking aren't told apart.", "search": "The learned potential PET-MAD began 18 scans and 40 guesses with the bonds half made, and refined the lowest, which it also tried at 24 other places. Another learned potential climbed from 32 copies of the lowest tops. DFT tried 2 of the lowest paths, and a lower one may exist. Moves between sites and conformers are taken to be faster than the step. One calculator jumped between all these structures, which is the likely cause of any warning on its trajectory's energy.", "known_errors": ["Against 15 barriers of small molecules on Ru, Rh, Ir and NiAl, derived from measurements (three are those of functionals that match molecular beams, one of them RPBE), the mean absolute error was 0.41 eV (46% of the mean size) in rev-vdW-DF2, 0.50 (55%) in r²SCAN+rVV10, 0.35 (39%) in optB88-vdW and 0.16 (18%) in RPBE. On average rev-vdW-DF2 put the 7 from the gas 0.56 eV (77%) too low, the 5 splittings on the surface 0.29 eV (31%) too low and the 3 recombinations 0.28 eV (22%) too high. In rev-vdW-DF2, 29 differences between them of over 0.2 eV (0.87 on average) were 58% off, and 86% had the right sign. So rev-vdW-DF2 missed our pass mark (0.2 eV and 25%, with differences under 50% off and 85% right in sign). RPBE met it. Trends between faces are barely tested. No measured case had a halogen, a precursor or a large ligand, or was on Mo or a silicide.", "A random 162 steps were searched again on PET-MAD alone, about three times as hard and from another seed. In rev-vdW-DF2 its top was over 0.1 eV lower (about 14% of a typical barrier) in 24, and that much higher in 11. Only 10 of the lower ones were converged saddles that lead to the products, and those were at most 0.5 eV lower.", "As a test of the program alone, VASP made r²SCAN+rVV10 single points on the same structures for 1099 steps of smaller fragments without spin. Its barriers differed from our DFT code's by a mean 0.004 eV (0.6% of their mean size), and by at most 0.03."], "outcome": "The top is a saddle that was converged on DFT's forces, with a negative curvature along its mode. DFT relaxations from its two sides gave the structures before and after it. Those could stop at 0.05 eV/Å, so either may be a shelf and no true minimum.", "top_above_the_reactants_eV": {"rev-vdW-DF2": 0.87, "r²SCAN+rVV10": 0.85, "optB88-vdW": 0.93, "RPBE": 1.11, "range": "0.26 eV, 28% of their mean size (0.08 eV without RPBE)"}, "top_above_the_free_molecule_eV": {"rev-vdW-DF2": 0.65, "r²SCAN+rVV10": 0.62, "optB88-vdW": 0.65, "RPBE": 1.2, "range": "0.58 eV, 74% of their mean size (0.03 eV without RPBE)", "signs": "agree"}, "reaction_energy_eV": {"rev-vdW-DF2": -0.39, "r²SCAN+rVV10": -0.56, "optB88-vdW": -0.3, "RPBE": -0.15, "range": "0.41 eV, 117% of their mean size (0.26 eV without RPBE)", "signs": "agree"}, "rates": {"about": "By transition-state theory, at kT/h over the highest in free energy of the top and the two sides, with no tunnelling, diffusion or count of equivalent paths. Where two fragments meet, a constant is per site, and is to be multiplied by both coverages. The adsorbate's atoms vibrate harmonically on a rigid slab, with imaginary modes and those under 50 cm⁻¹ raised to that, which understates the entropy of what is loosely bound.", "°C": [200, 300, 400], "forward": {"rev-vdW-DF2_zero_point_change_to_the_top_eV": -0.04, "rev-vdW-DF2_prefactor_over_the_top_at_300_°C_per_s": "2.7e+11", "log10_rate_constant_per_s": {"rev-vdW-DF2": [2.6, 4.2, 5.3], "r²SCAN+rVV10": [2.7, 4.3, 5.4], "optB88-vdW": [1.9, 3.6, 4.8], "RPBE": [0.0, 2.0, 3.4], "range": [2.7, 2.3, 2.0], "range_without_RPBE": [0.8, 0.7, 0.6]}}, "backward": {"rev-vdW-DF2_zero_point_change_to_the_top_eV": 0.0, "rev-vdW-DF2_prefactor_over_the_top_at_300_°C_per_s": "4.9e+12", "log10_rate_constant_per_s": {"rev-vdW-DF2": [-0.6, 1.7, 3.4], "r²SCAN+rVV10": [-2.3, 0.3, 2.2], "optB88-vdW": [-0.4, 1.9, 3.5], "RPBE": [-0.7, 1.7, 3.3], "range": [1.9, 1.6, 1.3], "range_without_RPBE": [1.9, 1.6, 1.3]}}, "from_the_gas": {"about": "Of an ideal gas that is trapped at every collision, and then either leaves or takes this step, on 15 sites a nm².", "collisions_per_site_and_s_at_10_Pa": [9800.0, 8900.0, 8200.0], "log10_chance_per_collision": {"rev-vdW-DF2": [-10.6, -9.3, -8.3], "r²SCAN+rVV10": [-10.3, -9.0, -8.1], "optB88-vdW": [-10.7, -9.3, -8.3], "RPBE": [-16.5, -14.2, -12.4], "range": [6.2, 5.2, 4.3], "range_without_RPBE": [0.4, 0.3, 0.2]}}}, "in_rev-vdW-DF2": {"apart": {"SiH2F2*": "no bond to the slab", "F*": "F to 1 Si", "SiH2F*": "Si to 1 Co and 1 Si"}, "along_the_path": {"before": {"eV_against_the_top_on_the_structures_mesh": -0.85, "parting_Si2–F5_Å": 1.6, "bonded": "no bond to the slab"}, "top": {"eV_against_the_top_on_the_structures_mesh": 0.0, "parting_Si2–F5_Å": 1.82, "bonded": "F to 1 Si"}, "after": {"eV_against_the_top_on_the_structures_mesh": -1.13, "parting_Si2–F5_Å": 2.97, "bonded": "Si to 1 Co and 2 Si; F to 1 Si"}}, "at_the_top": {"bonds_to_the_slab_Å": {"F5–Si(s)": [1.91]}, "own_bonds_Å": {"F1–Si2": 1.61, "Si2–H3": 1.48, "Si2–H4": 1.5, "Si2–F5": 1.82}, "bader_charge_e": -0.36, "bader_charges_e": {"F1": -0.84, "Si2": 2.69, "H3": -0.65, "H4": -0.64, "F5": -0.91}, "work_function_eV": {"clean": 5.15, "with_it": 5.41}, "largest_move_of_a_slab_atom_Å": 0.04, "wavenumbers_cm-1": "173i 43 58 83 134 191 321 398 542 727 805 860 908 2086 2186", "structure_Å": "F1 0.00 0.00 3.65; Si2 -0.20 0.95 2.36; H3 -1.08 2.10 2.68; H4 1.22 1.36 2.16; F5 -1.54 -0.17 1.84; Si(s) -2.07 -0.38 0.02"}}, "notes": ["SiH2F2* is taken as it lands from the gas, with no full bond from its Si to the slab. A form with one may be much lower, and may be the one in which it lands on another face."], "run_times": ["a search for a fragment's poses with the learned potential PET-MAD (113 atoms): 422 s on 16 vCPUs (AMD EPYC).", "a search for a step's saddles with the learned potential PET-MAD (113 atoms): 2,383 s on 16 vCPUs (Intel Xeon).", "rev-vdW-DF2 search for a saddle and its ends in our DFT code, with the learned potential PET-MAD choosing the steps (113 atoms): 775 s on 16 vCPUs (AMD EPYC).", "rev-vdW-DF2 relaxation of a slab in our DFT code (108 atoms): 32 s on 16 vCPUs (AMD EPYC).", "rev-vdW-DF2 single point on a slab in our DFT code, with a search for lower electronic states, 3 runs (108 to 113 atoms): 27 to 418 s each on 16 vCPUs (AMD EPYC).", "r²SCAN+rVV10 single point on a slab in our DFT code, with a search for lower electronic states, 2 runs (108 to 113 atoms): 159 to 194 s each on 16 vCPUs (AMD EPYC).", "optB88-vdW single point on a slab in our DFT code, with a search for lower electronic states, 2 runs (108 to 113 atoms): 43 to 89 s each on 16 vCPUs (AMD EPYC, Intel Xeon).", "RPBE single point on a slab in our DFT code, with a search for lower electronic states, 2 runs (108 to 113 atoms): 38 to 41 s each on 16 vCPUs (AMD EPYC).", "searches for saddles and their ends with a learned potential, and not DFT (113 atoms): 24 s on one shared H100.", "rev-vdW-DF2 force constants of an adsorbate by finite differences in our DFT code (113 atoms): 685 s on 16 vCPUs (Intel Xeon)."]}